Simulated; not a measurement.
{"series": "Guests between the atoms in BaTiO3 (P4mm)", "what_changes": "the guest", "about": "These values are gathered from the members' own records, and the series may have further members that aren't given here. A pair of members is compared in the methods that have both. The methods disagree on it if two put it in opposite orders, each by more than any stated margin, and it's otherwise too close to tell if one is within that margin. Signs are counted likewise. A percentage is null where the mean size is within the margin. Agreement between methods doesn't show that they're right.", "quantities": [{"quantity": "the donor level, at which it stops being positive, in eV below the conduction-band bottom", "methods_and_checks": ["Each member is one guest atom in a supercell at one k-point, corrected for the cell's size, and usually by a larger cell in r²SCAN, which in narrow gaps has four. With VASP its structures were searched for in PBEsol and relaxed in r²SCAN, with rVV10 where that is named. The hybrids HSE06 and DD-RSH-CAM, in our DFT code, start mainly from those and from each other's, and r²SCAN's levels are set against HSE06's band edges, so the three aren't independent. Spin–orbit coupling is left out. Where an element has several sites, members may be on different ones. A value that isn't settled is left out, and the members' own records have further doubts. On 104 measured levels r²SCAN was 14% of the gap off on average, which passed our mark. It missed on 3d metals on a site and in Ge. On 105 measured levels HSE06 was 13% of the gap off on average, which passed our mark. It missed on 3d metals on a site, on interstitials and in Ge. On 98 measured levels DD-RSH-CAM was 16% of the gap off on average, which passed our mark. It missed on 3d metals on a site, on interstitials, in Ge, on single acceptors, on interstitial hydrogen and on 3d metals. The tests of the method as it's run here weren't blind: the calculation, and our rules for which values count, were refined after results on those cases had been seen, though nothing was fitted to them. In earlier blind tests against measurement, all three passed our mark on hydrogen and missed it on single donors, and r²SCAN passed it on 3d metals and missed it on single acceptors. A level in the gap is never negative, so the tally of signs says nothing here."], "members": [{"member": "H", "note": "A hydrogen-like model gives it in r²SCAN and HSE06. The host is probably unstable at 0 K.", "r²SCAN": 0.0, "HSE06": 0.0, "DD-RSH-CAM": 0.64}, {"member": "Li", "note": "A hydrogen-like model gives it in r²SCAN and HSE06. The host is probably unstable at 0 K.", "r²SCAN": 0.0, "HSE06": 0.0, "DD-RSH-CAM": 0.67}, {"member": "B", "note": "A hydrogen-like model gives it in r²SCAN and HSE06. It isn't settled in DD-RSH-CAM. The host is probably unstable at 0 K.", "r²SCAN": 0.0, "HSE06": 0.0}, {"member": "C", "note": "It is (+2/0) in r²SCAN. It is (+2/−1) in DD-RSH-CAM. It isn't settled in HSE06. The host is probably unstable at 0 K.", "r²SCAN": 0.6, "DD-RSH-CAM": 0.78}, {"member": "N", "note": "It is (+2/0) in each method. The host is probably unstable at 0 K. It was also given starting structures that our other runs suggested, which other members may have lacked. At a charge of −3 it has taken one O's site in r²SCAN, so the atom without a site is the host's.", "r²SCAN": 1.56, "HSE06": 1.42, "DD-RSH-CAM": 1.82}, {"member": "F", "note": "It is (+1/−1) in each method. The host is probably unstable at 0 K. At a charge of +2 and +1 it has taken one O's site in r²SCAN, so the atom without a site is the host's.", "r²SCAN": 0.96, "HSE06": 1.01, "DD-RSH-CAM": 1.41}, {"member": "Na", "note": "A hydrogen-like model gives it in r²SCAN and HSE06. The host is probably unstable at 0 K.", "r²SCAN": 0.0, "HSE06": 0.0, "DD-RSH-CAM": 0.68}, {"member": "Mg", "note": "A hydrogen-like model gives it in r²SCAN and HSE06. It isn't settled in DD-RSH-CAM. The host is probably unstable at 0 K.", "r²SCAN": 0.0, "HSE06": 0.0}, {"member": "Al", "note": "A hydrogen-like model gives it in r²SCAN and HSE06. It isn't settled in DD-RSH-CAM. The host is probably unstable at 0 K.", "r²SCAN": 0.0, "HSE06": 0.0}, {"member": "Si", "note": "A hydrogen-like model gives it in r²SCAN and HSE06. It isn't settled in DD-RSH-CAM. The host is probably unstable at 0 K.", "r²SCAN": 0.0, "HSE06": 0.0}, {"member": "P", "note": "It is (+3/−1) in r²SCAN and DD-RSH-CAM. It is (+2/−1) in HSE06. The host is probably unstable at 0 K.", "r²SCAN": 0.04, "HSE06": 0.0, "DD-RSH-CAM": 0.35}, {"member": "Cl", "note": "It is (+1/−1) in each method. The host is probably unstable at 0 K. At a charge of +1 and −1 it has taken one O's site in r²SCAN, so the atom without a site is the host's.", "r²SCAN": 0.97, "HSE06": 0.94, "DD-RSH-CAM": 1.26}, {"member": "Ar", "note": "It is (+2/0) in r²SCAN and HSE06. It isn't settled in DD-RSH-CAM. The host is probably unstable at 0 K. At a charge of +3, +2 and 0 it has taken one O's site in r²SCAN, so the atom without a site is the host's. Its charges are probably the host's.", "r²SCAN": 1.07, "HSE06": 1.08}, {"member": "K", "note": "A hydrogen-like model gives it in r²SCAN and HSE06. The host is probably unstable at 0 K.", "r²SCAN": 0.0, "HSE06": 0.0, "DD-RSH-CAM": 0.63}, {"member": "Cr", "note": "None is counted, though there may be one, in r²SCAN. It isn't settled in HSE06 and DD-RSH-CAM. The host is probably unstable at 0 K. It was also given starting structures that our other runs suggested, which other members may have lacked."}, {"member": "Mn", "note": "None is counted, though there may be one, in r²SCAN. It isn't settled in HSE06 and DD-RSH-CAM. The host is probably unstable at 0 K."}, {"member": "Ni", "note": "It isn't settled in r²SCAN and HSE06. The host is probably unstable at 0 K. It has no larger supercell.", "DD-RSH-CAM": 0.67}, {"member": "Zn", "note": "A hydrogen-like model gives it in r²SCAN and HSE06. It isn't settled in DD-RSH-CAM. The host is probably unstable at 0 K.", "r²SCAN": 0.0, "HSE06": 0.0}, {"member": "As", "note": "It is (+3/−1) in r²SCAN and HSE06. It isn't settled in DD-RSH-CAM. The host is probably unstable at 0 K.", "r²SCAN": 0.39, "HSE06": 0.33}, {"member": "Mo", "note": "It is (+2/0) in DD-RSH-CAM. It isn't settled in r²SCAN. The host is probably unstable at 0 K. It was also given starting structures that our other runs suggested, which other members may have lacked. At a charge of +6 and +4 it has taken one Ti's site in r²SCAN, so the atom without a site is the host's.", "HSE06": 0.06, "DD-RSH-CAM": 0.78}, {"member": "Ru", "note": "The host is probably unstable at 0 K. It was also given starting structures that our other runs suggested, which other members may have lacked. At a charge of +6 and +5 it has taken one Ti's site in r²SCAN, so the atom without a site is the host's.", "r²SCAN": 0.45, "HSE06": 0.31, "DD-RSH-CAM": 0.5}, {"member": "Pd", "note": "It isn't settled in r²SCAN. The host is probably unstable at 0 K. It has no larger supercell.", "HSE06": 0.13, "DD-RSH-CAM": 0.32}, {"member": "W", "note": "It isn't settled in r²SCAN and HSE06. The host is probably unstable at 0 K. It was also given starting structures that our other runs suggested, which other members may have lacked. At a charge of +6, +4, +3 and 0 it has taken one Ti's site in r²SCAN, so the atom without a site is the host's.", "DD-RSH-CAM": 0.47}, {"member": "Pt", "note": "A hydrogen-like model gives it in each method. The host is probably unstable at 0 K.", "r²SCAN": 0.0, "HSE06": 0.0, "DD-RSH-CAM": 0.0}, {"member": "Au", "note": "None is counted, though there may be one, in r²SCAN. It isn't settled in HSE06 and DD-RSH-CAM. The host is probably unstable at 0 K."}], "agreement": {"margin": 0.05, "all methods": {"on_each_member's_sign": {"agree": 9, "disagree": 0, "too_close_to_tell": 11}, "on_each_pair's_order": {"agree": 99, "disagree": 10, "too_close_to_tell": 58}}, "r²SCAN against HSE06": {"on_each_member's_sign": {"agree": 6, "disagree": 0, "too_close_to_tell": 11}, "on_each_pair's_order": {"agree": 79, "disagree": 0, "too_close_to_tell": 57}, "mean_difference": 0.0206, "mean_absolute_difference_as_percent_of_the_mean_size": 9.2, "mean_absolute_difference_in_changes_between_members_as_percent_of_their_mean_size": 10.2}, "DD-RSH-CAM against HSE06": {"on_each_member's_sign": {"agree": 6, "disagree": 0, "too_close_to_tell": 6}, "on_each_pair's_order": {"agree": 40, "disagree": 10, "too_close_to_tell": 16}, "mean_difference": 0.433, "mean_absolute_difference_as_percent_of_the_mean_size": 134.1, "mean_absolute_difference_in_changes_between_members_as_percent_of_their_mean_size": 54.5}}}, {"quantity": "the acceptor level, at which it turns negative, in eV above the valence-band top", "methods_and_checks": ["Each member is one guest atom in a supercell at one k-point, corrected for the cell's size, and usually by a larger cell in r²SCAN, which in narrow gaps has four. With VASP its structures were searched for in PBEsol and relaxed in r²SCAN, with rVV10 where that is named. The hybrids HSE06 and DD-RSH-CAM, in our DFT code, start mainly from those and from each other's, and r²SCAN's levels are set against HSE06's band edges, so the three aren't independent. Spin–orbit coupling is left out. Where an element has several sites, members may be on different ones. A value that isn't settled is left out, and the members' own records have further doubts. On 104 measured levels r²SCAN was 14% of the gap off on average, which passed our mark. It missed on 3d metals on a site and in Ge. On 105 measured levels HSE06 was 13% of the gap off on average, which passed our mark. It missed on 3d metals on a site, on interstitials and in Ge. On 98 measured levels DD-RSH-CAM was 16% of the gap off on average, which passed our mark. It missed on 3d metals on a site, on interstitials, in Ge, on single acceptors, on interstitial hydrogen and on 3d metals. The tests of the method as it's run here weren't blind: the calculation, and our rules for which values count, were refined after results on those cases had been seen, though nothing was fitted to them. In earlier blind tests against measurement, all three passed our mark on hydrogen and missed it on single donors, and r²SCAN passed it on 3d metals and missed it on single acceptors. A level in the gap is never negative, so the tally of signs says nothing here."], "members": [{"member": "H", "note": "None was found in each method. The host is probably unstable at 0 K."}, {"member": "Li", "note": "None was found in each method. The host is probably unstable at 0 K."}, {"member": "B", "note": "None was found in r²SCAN and HSE06. It isn't settled in DD-RSH-CAM. The host is probably unstable at 0 K."}, {"member": "C", "note": "It is (+2/−1) in DD-RSH-CAM. It isn't settled in HSE06. The host is probably unstable at 0 K.", "r²SCAN": 2.88, "DD-RSH-CAM": 3.54}, {"member": "N", "note": "The host is probably unstable at 0 K. It was also given starting structures that our other runs suggested, which other members may have lacked. At a charge of −3 it has taken one O's site in r²SCAN, so the atom without a site is the host's.", "r²SCAN": 2.34, "HSE06": 2.42, "DD-RSH-CAM": 3.12}, {"member": "F", "note": "It is (+1/−1) in each method. The host is probably unstable at 0 K. At a charge of +2 and +1 it has taken one O's site in r²SCAN, so the atom without a site is the host's.", "HSE06": 2.34, "DD-RSH-CAM": 2.9}, {"member": "Na", "note": "None was found in each method. The host is probably unstable at 0 K."}, {"member": "Mg", "note": "None is counted, though there may be one, in each method. The host is probably unstable at 0 K."}, {"member": "Al", "note": "None is counted, though there may be one, in r²SCAN and HSE06. It isn't settled in DD-RSH-CAM. The host is probably unstable at 0 K."}, {"member": "Si", "note": "None is counted, though there may be one, in r²SCAN and HSE06. It isn't settled in DD-RSH-CAM. The host is probably unstable at 0 K."}, {"member": "P", "note": "It is (+3/−1) in r²SCAN and DD-RSH-CAM. It is (+2/−1) in HSE06. The host is probably unstable at 0 K.", "r²SCAN": 3.27, "HSE06": 3.34, "DD-RSH-CAM": 3.96}, {"member": "Cl", "note": "It is (+1/−1) in each method. The host is probably unstable at 0 K. At a charge of +1 and −1 it has taken one O's site in r²SCAN, so the atom without a site is the host's.", "r²SCAN": 2.33, "HSE06": 2.41, "DD-RSH-CAM": 3.06}, {"member": "Ar", "note": "None is counted, though there may be one, in r²SCAN and HSE06. It isn't settled in DD-RSH-CAM. The host is probably unstable at 0 K. At a charge of +3, +2 and 0 it has taken one O's site in r²SCAN, so the atom without a site is the host's. Its charges are probably the host's."}, {"member": "K", "note": "None was found in each method. The host is probably unstable at 0 K."}, {"member": "Cr", "note": "None is counted, though there may be one, in r²SCAN. It isn't settled in HSE06 and DD-RSH-CAM. The host is probably unstable at 0 K. It was also given starting structures that our other runs suggested, which other members may have lacked."}, {"member": "Mn", "note": "None is counted, though there may be one, in r²SCAN and DD-RSH-CAM. It isn't settled in HSE06. The host is probably unstable at 0 K."}, {"member": "Ni", "note": "None is counted, though there may be one, in each method. The host is probably unstable at 0 K. It has no larger supercell."}, {"member": "Cu", "note": "None is counted, though there may be one, in each method. The host is probably unstable at 0 K."}, {"member": "Zn", "note": "None is counted, though there may be one, in each method. The host is probably unstable at 0 K."}, {"member": "As", "note": "It is (+3/−1) in r²SCAN and HSE06. It isn't settled in DD-RSH-CAM. The host is probably unstable at 0 K.", "r²SCAN": 2.92, "HSE06": 3.01}, {"member": "Mo", "note": "None is counted, though there may be one, in each method. The host is probably unstable at 0 K. It was also given starting structures that our other runs suggested, which other members may have lacked. At a charge of +6 and +4 it has taken one Ti's site in r²SCAN, so the atom without a site is the host's."}, {"member": "Ru", "note": "None is counted, though there may be one, in each method. The host is probably unstable at 0 K. It was also given starting structures that our other runs suggested, which other members may have lacked. At a charge of +6 and +5 it has taken one Ti's site in r²SCAN, so the atom without a site is the host's."}, {"member": "Pd", "note": "None is counted, though there may be one, in each method. The host is probably unstable at 0 K. It has no larger supercell."}, {"member": "Ag", "note": "None is counted, though there may be one, in each method. The host is probably unstable at 0 K."}, {"member": "Pt", "note": "None is counted, though there may be one, in each method. The host is probably unstable at 0 K."}, {"member": "Au", "note": "None is counted, though there may be one, in r²SCAN. It isn't settled in HSE06 and DD-RSH-CAM. The host is probably unstable at 0 K."}]}, {"quantity": "formation energy from the elements at 0 K, with the Fermi level in mid-gap, in eV", "methods_and_checks": ["The guest comes from its element at 0 K, and any atom that it replaces returns to its own, so no compound limits their chemical potentials. The Fermi level is in the middle of HSE06's gap, and each method has its own lowest charge there. The elements have r²SCAN's structures and magnetic orders in each method, but for weak moments and moves worth under 0.05 eV, and any change that r²SCAN found in a larger supercell is added in each. Unless it's noted otherwise, the r²SCAN and rev-vdW-DF2 values are VASP's, shifted by our DFT code's difference from it on single points in r²SCAN. The HSE06 value comes from the same code and supercells as its levels, with no dispersion forces. The rev-vdW-DF2 value comes from single points in VASP on r²SCAN's structures and spins, at each charge within 0.5 eV of the lowest in r²SCAN. HSE06's and rev-vdW-DF2's formation energies haven't been checked against measurements."], "members": [{"member": "H", "note": "The host is probably unstable at 0 K.", "r²SCAN": -0.47, "HSE06": -0.56, "rev-vdW-DF2": -0.32}, {"member": "Li", "note": "The host is probably unstable at 0 K.", "r²SCAN": -1.01, "HSE06": -1.05, "rev-vdW-DF2": -0.85}, {"member": "B", "note": "The shift of VASP's values is 0.42 eV downwards. The host is probably unstable at 0 K.", "r²SCAN": -2.31, "HSE06": -2.6, "rev-vdW-DF2": -2.02}, {"member": "C", "note": "The shift of VASP's values is 0.62 eV downwards. The host is probably unstable at 0 K.", "r²SCAN": 1.12, "HSE06": 0.63, "rev-vdW-DF2": 1.29}, {"member": "N", "note": "The shift of VASP's values is 0.26 eV downwards. The host is probably unstable at 0 K. It was also given starting structures that our other runs suggested, which other members may have lacked. At a charge of −3 it has taken one O's site in r²SCAN, so the atom without a site is the host's.", "r²SCAN": 4.31, "HSE06": 4.17, "rev-vdW-DF2": 4.28}, {"member": "F", "note": "The host is probably unstable at 0 K. At a charge of +2 and +1 it has taken one O's site in r²SCAN, so the atom without a site is the host's.", "r²SCAN": -0.62, "HSE06": -0.63, "rev-vdW-DF2": -0.52}, {"member": "Na", "note": "The host is probably unstable at 0 K.", "r²SCAN": 1.41, "HSE06": 1.49, "rev-vdW-DF2": 1.65}, {"member": "Mg", "note": "The shift of VASP's values is 0.25 eV downwards. The host is probably unstable at 0 K.", "r²SCAN": -0.78, "HSE06": -0.76, "rev-vdW-DF2": -0.47}, {"member": "Al", "note": "The shift of VASP's values is 0.40 eV downwards. The host is probably unstable at 0 K.", "r²SCAN": -2.06, "HSE06": -2.14, "rev-vdW-DF2": -1.63}, {"member": "Si", "note": "The shift of VASP's values is 0.60 eV downwards. The host is probably unstable at 0 K.", "r²SCAN": -1.48, "HSE06": -1.67, "rev-vdW-DF2": -1.07}, {"member": "P", "note": "The shift of VASP's values is 0.63 eV downwards. The host is probably unstable at 0 K.", "r²SCAN": 0.34, "HSE06": -0.12, "rev-vdW-DF2": 0.98}, {"member": "Cl", "note": "The shift of VASP's values is 0.34 eV downwards. The host is probably unstable at 0 K. At a charge of +1 and −1 it has taken one O's site in r²SCAN, so the atom without a site is the host's.", "r²SCAN": 3.61, "HSE06": 3.5, "rev-vdW-DF2": 3.38}, {"member": "Ar", "note": "The shift of VASP's values is 0.36 eV downwards. The host is probably unstable at 0 K. At a charge of +3, +2 and 0 it has taken one O's site in r²SCAN, so the atom without a site is the host's. Its charges are probably the host's.", "r²SCAN": 6.66, "HSE06": 6.61, "rev-vdW-DF2": 6.38}, {"member": "K", "note": "The shift of VASP's values is 0.42 eV downwards. The host is probably unstable at 0 K.", "r²SCAN": 4.78, "HSE06": 4.81, "rev-vdW-DF2": 4.59}, {"member": "Cr", "note": "The charge in mid-gap is +2 in r²SCAN, +3 in rev-vdW-DF2. The shift of VASP's values is 0.42 eV downwards. The host is probably unstable at 0 K. It was also given starting structures that our other runs suggested, which other members may have lacked.", "r²SCAN": 0.38, "rev-vdW-DF2": 0.96}, {"member": "Mn", "note": "The shift of VASP's values is 0.54 eV downwards. The host is probably unstable at 0 K.", "r²SCAN": -0.57, "rev-vdW-DF2": 0.18}, {"member": "Ni", "note": "HSE06's value rests on elemental Ni, and a hybrid is poorly suited to a magnetic metal. The shift of VASP's values is 0.42 eV downwards. The host is probably unstable at 0 K. It has no larger supercell.", "r²SCAN": 0.99, "HSE06": 0.42, "rev-vdW-DF2": 1.37}, {"member": "Cu", "note": "The shift of VASP's values is 0.42 eV downwards. The host is probably unstable at 0 K.", "r²SCAN": 1.95, "HSE06": 1.79, "rev-vdW-DF2": 2.32}, {"member": "Zn", "note": "The shift of VASP's values is 0.42 eV downwards. The host is probably unstable at 0 K.", "r²SCAN": 1.44, "HSE06": 1.42, "rev-vdW-DF2": 1.76}, {"member": "As", "note": "The shift of VASP's values is 0.53 eV downwards. The host is probably unstable at 0 K.", "r²SCAN": 3.46, "HSE06": 3.12, "rev-vdW-DF2": 3.37}, {"member": "Mo", "note": "HSE06's value rests on elemental Mo, and a hybrid is poorly suited to a metal with partly filled d bands. The shift of VASP's values is 0.73 eV downwards. The host is probably unstable at 0 K. It was also given starting structures that our other runs suggested, which other members may have lacked. At a charge of +6 and +4 it has taken one Ti's site in r²SCAN, so the atom without a site is the host's.", "r²SCAN": 0.6, "HSE06": 0.94, "rev-vdW-DF2": 0.92}, {"member": "Ru", "note": "HSE06's value rests on elemental Ru, and a hybrid is poorly suited to a metal with partly filled d bands. The shift of VASP's values is 0.63 eV downwards. The host is probably unstable at 0 K. It was also given starting structures that our other runs suggested, which other members may have lacked. At a charge of +6 and +5 it has taken one Ti's site in r²SCAN, so the atom without a site is the host's.", "r²SCAN": 3.65, "HSE06": 3.19, "rev-vdW-DF2": 4.24}, {"member": "Pd", "note": "HSE06's value rests on elemental Pd, and a hybrid is poorly suited to a metal with partly filled d bands. The shift of VASP's values is 0.50 eV downwards. The host is probably unstable at 0 K. It has no larger supercell.", "r²SCAN": 2.95, "HSE06": 2.57, "rev-vdW-DF2": 3.11}, {"member": "Ag", "note": "The shift of VASP's values is 0.48 eV downwards. The host is probably unstable at 0 K.", "r²SCAN": 4.71, "HSE06": 4.82, "rev-vdW-DF2": 4.79}, {"member": "W", "note": "The shift of VASP's values is 1.03 eV downwards. The host is probably unstable at 0 K. It was also given starting structures that our other runs suggested, which other members may have lacked. At a charge of +6, +4, +3 and 0 it has taken one Ti's site in r²SCAN, so the atom without a site is the host's.", "r²SCAN": -0.53, "rev-vdW-DF2": -0.14}, {"member": "Pt", "note": "HSE06's value rests on elemental Pt, and a hybrid is poorly suited to a metal with partly filled d bands. The shift of VASP's values is 0.59 eV downwards. The host is probably unstable at 0 K.", "r²SCAN": 3.44, "HSE06": 3.0, "rev-vdW-DF2": 3.6}], "agreement": {"margin": 0.1, "all methods": {"on_each_member's_sign": {"agree": 24, "disagree": 2}, "on_each_pair's_order": {"agree": 304, "disagree": 5, "too_close_to_tell": 16}}, "rev-vdW-DF2 against r²SCAN": {"on_each_member's_sign": {"agree": 25, "disagree": 1}, "on_each_pair's_order": {"agree": 308, "disagree": 1, "too_close_to_tell": 16}, "mean_difference": 0.238, "mean_absolute_difference_as_percent_of_the_mean_size": 14.1, "mean_absolute_difference_in_changes_between_members_as_percent_of_their_mean_size": 10.9}, "HSE06 against r²SCAN": {"on_each_member's_sign": {"agree": 22, "disagree": 1}, "on_each_pair's_order": {"agree": 245, "disagree": 2, "too_close_to_tell": 6}, "mean_difference": -0.163, "mean_absolute_difference_as_percent_of_the_mean_size": 9.0, "mean_absolute_difference_in_changes_between_members_as_percent_of_their_mean_size": 9.2}}}, {"quantity": "its charge with the Fermi level in mid-gap", "methods_and_checks": ["Each member is one guest atom in a supercell at one k-point, corrected for the cell's size, and usually by a larger cell in r²SCAN, which in narrow gaps has four. With VASP its structures were searched for in PBEsol and relaxed in r²SCAN, with rVV10 where that is named. The hybrids HSE06 and DD-RSH-CAM, in our DFT code, start mainly from those and from each other's, and r²SCAN's levels are set against HSE06's band edges, so the three aren't independent. Spin–orbit coupling is left out. Where an element has several sites, members may be on different ones. A value that isn't settled is left out, and the members' own records have further doubts. On 104 measured levels r²SCAN was 14% of the gap off on average, which passed our mark. It missed on 3d metals on a site and in Ge. On 105 measured levels HSE06 was 13% of the gap off on average, which passed our mark. It missed on 3d metals on a site, on interstitials and in Ge. On 98 measured levels DD-RSH-CAM was 16% of the gap off on average, which passed our mark. It missed on 3d metals on a site, on interstitials, in Ge, on single acceptors, on interstitial hydrogen and on 3d metals. The tests of the method as it's run here weren't blind: the calculation, and our rules for which values count, were refined after results on those cases had been seen, though nothing was fitted to them. In earlier blind tests against measurement, all three passed our mark on hydrogen and missed it on single donors, and r²SCAN passed it on 3d metals and missed it on single acceptors. In the tallies, a charge of 0 or two equal charges count as too close to tell."], "members": [{"member": "H", "note": "The host is probably unstable at 0 K.", "r²SCAN": 1.0, "HSE06": 1.0, "DD-RSH-CAM": 1.0}, {"member": "Li", "note": "The host is probably unstable at 0 K.", "r²SCAN": 1.0, "HSE06": 1.0, "DD-RSH-CAM": 1.0}, {"member": "B", "note": "The host is probably unstable at 0 K.", "r²SCAN": 3.0, "HSE06": 3.0}, {"member": "C", "note": "The host is probably unstable at 0 K.", "r²SCAN": 4.0, "HSE06": 4.0, "DD-RSH-CAM": 4.0}, {"member": "N", "note": "The host is probably unstable at 0 K. It was also given starting structures that our other runs suggested, which other members may have lacked. At a charge of −3 it has taken one O's site in r²SCAN, so the atom without a site is the host's.", "r²SCAN": 2.0, "HSE06": 2.0, "DD-RSH-CAM": 2.0}, {"member": "F", "note": "The host is probably unstable at 0 K. At a charge of +2 and +1 it has taken one O's site in r²SCAN, so the atom without a site is the host's.", "r²SCAN": 1.0, "HSE06": 1.0, "DD-RSH-CAM": 1.0}, {"member": "Na", "note": "The host is probably unstable at 0 K.", "r²SCAN": 1.0, "HSE06": 1.0, "DD-RSH-CAM": 1.0}, {"member": "Mg", "note": "The host is probably unstable at 0 K.", "r²SCAN": 2.0, "HSE06": 2.0, "DD-RSH-CAM": 2.0}, {"member": "Al", "note": "The host is probably unstable at 0 K.", "r²SCAN": 3.0, "HSE06": 3.0, "DD-RSH-CAM": 3.0}, {"member": "Si", "note": "The host is probably unstable at 0 K.", "r²SCAN": 4.0, "HSE06": 4.0, "DD-RSH-CAM": 4.0}, {"member": "P", "note": "The host is probably unstable at 0 K.", "r²SCAN": 5.0, "HSE06": 5.0, "DD-RSH-CAM": 5.0}, {"member": "Cl", "note": "The host is probably unstable at 0 K. At a charge of +1 and −1 it has taken one O's site in r²SCAN, so the atom without a site is the host's.", "r²SCAN": 1.0, "HSE06": 1.0, "DD-RSH-CAM": 1.0}, {"member": "Ar", "note": "The host is probably unstable at 0 K. At a charge of +3, +2 and 0 it has taken one O's site in r²SCAN, so the atom without a site is the host's. Its charges are probably the host's.", "r²SCAN": 2.0, "HSE06": 2.0}, {"member": "K", "note": "The host is probably unstable at 0 K.", "r²SCAN": 1.0, "HSE06": 1.0, "DD-RSH-CAM": 1.0}, {"member": "Cr", "note": "The host is probably unstable at 0 K. It was also given starting structures that our other runs suggested, which other members may have lacked.", "r²SCAN": 2.0, "DD-RSH-CAM": 2.0}, {"member": "Mn", "note": "The host is probably unstable at 0 K.", "r²SCAN": 3.0, "DD-RSH-CAM": 3.0}, {"member": "Ni", "note": "The host is probably unstable at 0 K. It has no larger supercell.", "r²SCAN": 2.0, "HSE06": 2.0, "DD-RSH-CAM": 2.0}, {"member": "Cu", "note": "The host is probably unstable at 0 K.", "r²SCAN": 2.0, "HSE06": 2.0, "DD-RSH-CAM": 2.0}, {"member": "Zn", "note": "The host is probably unstable at 0 K.", "r²SCAN": 2.0, "HSE06": 2.0, "DD-RSH-CAM": 2.0}, {"member": "As", "note": "The host is probably unstable at 0 K.", "r²SCAN": 3.0, "HSE06": 3.0}, {"member": "Mo", "note": "The host is probably unstable at 0 K. It was also given starting structures that our other runs suggested, which other members may have lacked. At a charge of +6 and +4 it has taken one Ti's site in r²SCAN, so the atom without a site is the host's.", "r²SCAN": 6.0, "HSE06": 6.0, "DD-RSH-CAM": 6.0}, {"member": "Ru", "note": "The host is probably unstable at 0 K. It was also given starting structures that our other runs suggested, which other members may have lacked. At a charge of +6 and +5 it has taken one Ti's site in r²SCAN, so the atom without a site is the host's.", "r²SCAN": 3.0, "HSE06": 3.0, "DD-RSH-CAM": 3.0}, {"member": "Pd", "note": "The host is probably unstable at 0 K. It has no larger supercell.", "r²SCAN": 2.0, "HSE06": 2.0, "DD-RSH-CAM": 2.0}, {"member": "Ag", "note": "The host is probably unstable at 0 K.", "r²SCAN": 2.0, "HSE06": 2.0, "DD-RSH-CAM": 2.0}, {"member": "W", "note": "The host is probably unstable at 0 K. It was also given starting structures that our other runs suggested, which other members may have lacked. At a charge of +6, +4, +3 and 0 it has taken one Ti's site in r²SCAN, so the atom without a site is the host's.", "r²SCAN": 6.0}, {"member": "Pt", "note": "The host is probably unstable at 0 K.", "r²SCAN": 2.0, "HSE06": 2.0, "DD-RSH-CAM": 2.0}], "agreement": {"all methods": {"on_each_member's_sign": {"agree": 25, "disagree": 0}, "on_each_pair's_order": {"agree": 226, "disagree": 0, "too_close_to_tell": 68}}, "HSE06 against r²SCAN": {"on_each_member's_sign": {"agree": 23, "disagree": 0}, "on_each_pair's_order": {"agree": 195, "disagree": 0, "too_close_to_tell": 58}, "mean_difference": 0.0, "mean_absolute_difference_as_percent_of_the_mean_size": 0.0, "mean_absolute_difference_in_changes_between_members_as_percent_of_their_mean_size": 0.0}, "DD-RSH-CAM against r²SCAN": {"on_each_member's_sign": {"agree": 22, "disagree": 0}, "on_each_pair's_order": {"agree": 176, "disagree": 0, "too_close_to_tell": 55}, "mean_difference": 0.0, "mean_absolute_difference_as_percent_of_the_mean_size": 0.0, "mean_absolute_difference_in_changes_between_members_as_percent_of_their_mean_size": 0.0}}}, {"quantity": "the distance from the guest to its nearest atom at that charge, in Å", "methods_and_checks": ["It is VASP's, in the first supercell, after a search in PBEsol, and wasn't checked against measurement. Each functional relaxes from the last one's structure, and stops once it's predicted to gain under 8 meV more (16 in r²SCAN, after its first step), so distances may be a few hundredths of an Å off its own minimum, or still the last one's."], "members": [{"member": "H", "note": "The host is probably unstable at 0 K.", "r²SCAN": 0.97}, {"member": "Li", "note": "The host is probably unstable at 0 K.", "r²SCAN": 1.91}, {"member": "B", "note": "The host is probably unstable at 0 K.", "r²SCAN": 1.37}, {"member": "C", "note": "The host is probably unstable at 0 K.", "r²SCAN": 1.29}, {"member": "N", "note": "The host is probably unstable at 0 K. It was also given starting structures that our other runs suggested, which other members may have lacked. At a charge of −3 it has taken one O's site in r²SCAN, so the atom without a site is the host's.", "r²SCAN": 1.37}, {"member": "F", "note": "The host is probably unstable at 0 K. At a charge of +2 and +1 it has taken one O's site in r²SCAN, so the atom without a site is the host's.", "r²SCAN": 2.12}, {"member": "Na", "note": "The host is probably unstable at 0 K.", "r²SCAN": 2.06}, {"member": "Mg", "note": "The host is probably unstable at 0 K.", "r²SCAN": 1.91}, {"member": "Al", "note": "The host is probably unstable at 0 K.", "r²SCAN": 1.78}, {"member": "Si", "note": "The host is probably unstable at 0 K.", "r²SCAN": 1.67}, {"member": "P", "note": "The host is probably unstable at 0 K."}, {"member": "Cl", "note": "The host is probably unstable at 0 K. At a charge of +1 and −1 it has taken one O's site in r²SCAN, so the atom without a site is the host's."}, {"member": "Ar", "note": "The host is probably unstable at 0 K. At a charge of +3, +2 and 0 it has taken one O's site in r²SCAN, so the atom without a site is the host's. Its charges are probably the host's.", "r²SCAN": 2.33}, {"member": "K", "note": "The host is probably unstable at 0 K.", "r²SCAN": 2.23}, {"member": "Cr", "note": "The host is probably unstable at 0 K. It was also given starting structures that our other runs suggested, which other members may have lacked.", "r²SCAN": 1.94}, {"member": "Mn", "note": "The host is probably unstable at 0 K.", "r²SCAN": 1.86}, {"member": "Ni", "note": "The host is probably unstable at 0 K. It has no larger supercell.", "r²SCAN": 1.87}, {"member": "Cu", "note": "The host is probably unstable at 0 K.", "r²SCAN": 1.92}, {"member": "Zn", "note": "The host is probably unstable at 0 K.", "r²SCAN": 1.95}, {"member": "As", "note": "The host is probably unstable at 0 K.", "r²SCAN": 1.9}, {"member": "Mo", "note": "The host is probably unstable at 0 K. It was also given starting structures that our other runs suggested, which other members may have lacked. At a charge of +6 and +4 it has taken one Ti's site in r²SCAN, so the atom without a site is the host's."}, {"member": "Ru", "note": "The host is probably unstable at 0 K. It was also given starting structures that our other runs suggested, which other members may have lacked. At a charge of +6 and +5 it has taken one Ti's site in r²SCAN, so the atom without a site is the host's.", "r²SCAN": 1.93}, {"member": "Pd", "note": "The host is probably unstable at 0 K. It has no larger supercell.", "r²SCAN": 2.01}, {"member": "Ag", "note": "The host is probably unstable at 0 K.", "r²SCAN": 2.08}, {"member": "W", "note": "The host is probably unstable at 0 K. It was also given starting structures that our other runs suggested, which other members may have lacked. At a charge of +6, +4, +3 and 0 it has taken one Ti's site in r²SCAN, so the atom without a site is the host's.", "r²SCAN": 1.85}, {"member": "Pt", "note": "The host is probably unstable at 0 K.", "r²SCAN": 2.02}]}]}